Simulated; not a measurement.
{"formula": "Sn2P2S6", "space_group": "Pc", "property": "relaxed structure and ground state", "method": {"name": "r²SCAN+D4", "program": "dft", "in_general": "The crystal is relaxed with density functional theory in a plane-wave PAW code, using r²SCAN+D4, with spin. That is r²SCAN, a meta-GGA functional, with the D4 correction for dispersion forces. DFT starts from a learned potential's guess (PET-MAD or PET-OMat) where that lies near the starting structure, and from the starting structure too where the guess goes far. A few collinear magnetic orders are tried wherever a moment survives, and the relaxation keeps the starting symmetry unless such an order lowers it. All this is at 0 K, for perfectly ordered crystals, without zero-point energy, spin–orbit coupling or a Hubbard U. D4 adds an attraction between pairs of atoms, whose strength goes by their elements, their numbers of neighbours and their estimated charges, and a term for triples. For many elements the pairs' strength can change abruptly with the number of neighbours, which put steps of up to 40 meV per atom in the energies of their measured crystals as we scaled the cells. Such steps turned up with Be, Na, Mg, K, Ca, Cr, Mn, Fe, Co, Ni, Rb, Sr, Tc, Ru, Pd, In, Sn, Cs, Ba, Eu, Re, Os, Tl and Pb, though seldom with some of them. Smaller ones, of up to about 7 meV per atom, also turned up with some of the other elements, most often Mo and W."}, "notes": ["The dispersion term of r²SCAN+D4 can change abruptly with an atom's number of neighbours. As we scaled measured crystals' cells, this put steps of up to 7 meV per atom in the energies of some with Sn. We didn't check this crystal or its elements' references for such a step. One could make its cell and energy wrong.", "Its formula, as written here, counts as 2 formula units."], "structure": {"cell": {"a": 6.571, "b": 7.503, "c": 11.647, "beta": 123.9}, "sites": [["Sn", "2a", 0, 0.1095, 0], ["Sn", "2a", 0.4549, 0.3651, 0.5148], ["P", "2a", 0.0787, 0.3632, 0.6453], ["P", "2a", 0.3291, 0.1426, 0.7762], ["S", "2a", 0.1002, 0.0538, 0.2561], ["S", "2a", 0.312, 0.448, 0.1573], ["S", "2a", 0.4883, 0.0648, 0.6755], ["S", "2a", 0.5608, 0.233, 0.9697], ["S", "2a", 0.8548, 0.2516, 0.4563], ["S", "2a", 0.9046, 0.4516, 0.7331]], "relaxed_in": "r²SCAN+D4", "starting_structure": "a measured one from the Crystallography Open Database", "before_relaxation": {"space_group": "Pc", "cell": {"a": 6.513, "b": 7.488, "c": 11.31, "beta": 124}, "sites": [["Sn", "2a", 0, 0.1144, 0], ["Sn", "2a", 0.4363, 0.3755, 0.5009], ["P", "2a", 0.0682, 0.3608, 0.6566], ["P", "2a", 0.322, 0.1447, 0.7904], ["S", "2a", 0.0979, 0.052, 0.278], ["S", "2a", 0.2975, 0.4483, 0.1672], ["S", "2a", 0.4813, 0.0633, 0.6877], ["S", "2a", 0.5606, 0.2437, 0.9879], ["S", "2a", 0.8361, 0.2511, 0.4628], ["S", "2a", 0.8992, 0.4462, 0.7518]]}}, "values": {"volume_Å3_per_atom": 23.83, "density_g_per_cm3": 3.43, "formation_energy_eV_per_atom": -0.428, "band_gap_eV": 2.24, "least_direct_gap_eV": 2.36, "magnetic_order": "none"}, "measured": ["Measured at an unlisted temperature: a = 6.513 Å, b = 7.488 Å, c = 11.310 Å and β = 124.00° (Zeitschrift für Naturforschung B 29, 312, 1974; COD 7222638). The relaxed volume is 4.2% larger. In the measured cell, the relaxed fractional coordinates put every atom within 0.26 Å of its measured place."], "notes_on_the_results": {"notes": ["Relaxed Sn₂P₂S₆ (its formula unit is taken as SnPS₃): space group Pc, 20 atoms in the primitive cell, 23.83 Å³ per atom, 3.43 g/cm³", "Neighbours: Sn1 has 5 S at 2.70 to 3.13 Å [2 more S at 3.39 to 3.48 Å]. Sn2 has 5 S at 2.69 to 3.20 Å [2 more S at 3.48 to 3.54 Å]. P1 and P2 have 3 S at 2.01 to 2.04 Å and 1 P at 2.23 Å. S1 and S6 have 1 P at 2.02 Å and 1 Sn at 2.69 to 2.70 Å (P–S–Sn 87 to 94°). S2, S4 and S5 have 1 P at 2.01 to 2.03 Å and 2 Sn (1 at 2.71 to 2.86 and 1 at 3.13 to 3.20 Å). S3 has 1 P at 2.04 Å and 2 Sn at 2.86 and 2.98 Å. The shortest Sn–P distance is 3.29 Å.", "The strongest bonds, judged by their lengths, form layers, and the shortest contact between those is Sn–S at 3.13 Å.", "DFT ends in this structure both from the starting structure and from a learned potential's guess.", "Formation energy: −0.428 eV per atom, from grey Sn (space group Fd-3m), black P (space group Cmce; measured enthalpies usually start from red P or else from white P, which lies higher) and orthorhombic S₈ (space group Fddd).", "Magnetism: no moments survive from a start with parallel spins.", "Band gap (r²SCAN+D4): 2.24 eV, indirect, from a point near k = (0, 0.3, 0) to a point near k = (0.5, 0.17, 0). The least direct gap is 2.36 eV, at a point near k = (0.47, 0, −0.87). Here k is in the reciprocal axes of the conventional cell."]}, "run_times": {"this_calculation": ["r²SCAN+D4 single point, 2 runs (20 atoms, 24 k-points, spin-polarised): 29 to 37 s each on 4 vCPUs (Intel Xeon).", "r²SCAN+D4 relaxation, 3 runs (20 atoms): from 10 s (18 k-points, 8 steps) to 20 s (24 k-points, 11 steps) on 16 vCPUs (AMD EPYC), summing to 42 s.", "r²SCAN+D4 relaxation (20 atoms, 12 k-points, 6 steps): 25 s on 4 vCPUs (Intel Xeon).", "r²SCAN+D4 single point with band energies, 2 runs (20 atoms, 24 k-points): 10 s (bands at 33 k-points) and 40 s (bands at 75 k-points) on 16 vCPUs.", "r²SCAN+D4 single point with band energies (20 atoms, 24 k-points, bands at 10 k-points): 21 s on 4 vCPUs (Intel Xeon).", "Together these used 32 vCPU-minutes."]}}